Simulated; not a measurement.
{"formula": "PbTiO3", "space_group": "Imma", "property": "spin–orbit splittings at the band edges", "method": {"name": "r²SCAN with spin–orbit coupling", "program": "dft", "known_error": "In our tests on 11 semiconductors with no atom heavier than tellurium, r²SCAN's split-off energies were typically 5% under the measured ones (in Carrier and Wei, arXiv:cond-mat/0403409), while its gaps are usually too narrow, and its spin splittings have had only one test against measurement (Sakano et al., arXiv:1205.3005)."}, "notes": ["The bands, and so the gap, were made self-consistent with spin–orbit coupling, with no atom moved.", "The crystal has an inversion, which with time reversal keeps every level twofold, so no band's spins are split.", "Coordinates of k are in the reciprocal axes of the conventional cell.", "The remaining notes are on the crystal's structure and ground state.", "A real form can lie above another if it is made at high pressure or temperature. DFT can also misrank two forms, as r²SCAN puts rutile above anatase, and hcp Co above bcc.", "The gap in r²SCAN is typically 20 to 30% too narrow, by our tests."], "caution": "The crystal's structure or ground state is in some doubt; see the notes after the results.", "values": {"r²SCAN_gap_without_the_coupling_eV": 1.87, "r²SCAN_gap_with_the_coupling_eV": 1.83, "valence_top_at": "zone-boundary point k = (0, 1, 0)", "conduction_bottom_at": "Γ", "valence_spin_splitting_meV": 0, "valence_spin_splitting_coefficient_α_eV_Å": 0, "conduction_spin_splitting_meV": 0, "conduction_spin_splitting_coefficient_α_eV_Å": 0}, "structure": {"cell": {"a": 5.564, "b": 7.861, "c": 5.57}, "sites": [["Pb", "4e", 0, 0.25, 0.4992], ["Ti", "4a", 0, 0, 0], ["O", "4e", 0, 0.25, 0.9778], ["O", "8g", 0.25, 0.0114, 0.25]], "relaxed_in": "r²SCAN", "starting_structure": "a calculated one from the Open Quantum Materials Database"}, "ground_state": {"method": "r²SCAN", "program": "dft", "energy_above_hull_meV_per_atom": 29, "magnetic_order": "none"}, "notes_on_the_results": {"notes": ["Without the coupling, neither edge is a threefold level that lies clear of the other bands, so no split-off energy is given.", "The remaining notes are on the crystal's structure and ground state.", "The crystal's relaxation began in space group Pnma with 20 atoms in the primitive cell, and ended within 0.03 Å of the higher symmetry of space group Imma.", "The crystal lies 29 meV per atom above another structure of this formula, a measured one (COD 2107521) in space group P4mm."]}, "run_times": {"this_property": ["r²SCAN+SOC single point with band energies (10 atoms, 4×4×4 k-mesh, with a search for the band edges over many further k-points): 7 s on 16 vCPUs (AMD EPYC)."]}}